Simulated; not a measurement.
{"formula": "YNiSb", "space_group": "F-43m", "property": "surface energy and band edges", "of": {"face": "(1 1 0)", "termination": "YNiSb, with YNiSb at 2.24 Å beneath it as cut"}, "method": {"name": "r²SCAN on a slab, with HSE06 for the band edges that are marked so", "program": "dft", "known_error": "In our tests on ten faces, ionisation energies were on average 0.4 eV off in HSE06 and 0.8 in r²SCAN, and up to 1.1 and 1.7 too low (MgO), and seven faces' affinities 0.3 and 0.4 eV off on average, and up to 0.9 and 1.2; the surface energy is untested."}, "notes": ["The slab has no spin, so any moment that Ni would take up at the face is left out.", "The cut breaks 14.1 Y–Sb (3.17 Å), 7.1 Ni–Sb (2.74 Å) and 7.1 Y–Ni (2.74 Å) bonds per nm², for the two new faces together.", "The slab is bare and stoichiometric. A learned potential (PET-OMat) chose its cut and starting positions, from which r²SCAN relaxed it, with its middle held. A reconstruction may have been missed.", "The values leave out spin–orbit coupling."], "caution": "The crystal's structure or ground state is in some doubt; see the notes after the results.", "structure": {"cell": {"a": 6.33}, "sites": [["Y", "4a", 0, 0, 0], ["Ni", "4c", 0.25, 0.25, 0.25], ["Sb", "4b", 0.5, 0.5, 0.5]], "relaxed_in": "r²SCAN", "starting_structure": "a measured one from the Crystallography Open Database", "slab": {"atoms": 30, "thickness_A": 22.4, "surface_cell": {"a": 4.48, "b": 6.33, "gamma": 90.0}}}, "values": {"surface_energy_J_per_m2": 1.36, "ionisation_energy_eV": 3.67, "electron_affinity_eV": 3.27, "ionisation_energy_hse06_eV": 3.67, "electron_affinity_hse06_eV": 3.23, "gap_at_face_eV": 0.4, "tensile_surface_stress_averaged_over_directions_N_per_m": 1.1, "outer_atoms_move_out_from_slab_middle_A": {"Y": -0.03, "Sb": 0.08, "Ni": -0.22}}, "ground_state": {"method": "r²SCAN", "program": "dft", "energy_above_hull_meV_per_atom": 0, "magnetic_order": "none"}, "notes_on_the_results": {"notes": ["The remaining notes are on the crystal's structure and ground state.", "Without spin–orbit coupling, a narrow gap in r²SCAN of a compound of Sb, Te, Hg or Tl can be too wide as well as too narrow."]}, "run_times": {"this_property": ["The learned potential PET-OMat, first guess at the structure, which DFT may not use (3 atoms): 8 s on 4 vCPUs (Intel Xeon).", "The learned potential PET-OMat, screening and relaxations of candidate slabs, 3 runs (at most 128 atoms): from 18 s (1 face) to 76 s (8 faces) on 16 vCPUs, summing to 2.1 min.", "r²SCAN single point, 14 runs: from 11 s (3 atoms, 539 k-points) to 73 s (21 atoms, 35 k-points, cell with vacuum) on 4 vCPUs (AMD EPYC), summing to 8.9 min.", "r²SCAN single point, 8 runs (cell with vacuum): from 24 s (18 atoms, 169 k-points) to 89 s (42 atoms, 81 k-points) on 16 vCPUs (AMD EPYC), summing to 5.6 min.", "r²SCAN relaxation in a fixed cell, 10 runs (cell with vacuum): from 14 s (12 atoms, 81 k-points, 4 steps) to 66 s (42 atoms, 36 k-points, 2 steps) on 16 vCPUs (AMD EPYC), summing to 5.0 min.", "r²SCAN relaxation in a fixed cell (12 atoms, 25 k-points, cell with vacuum, 5 steps): 23 s on 4 vCPUs (AMD EPYC).", "r²SCAN single point with band energies, 3 runs (cell with vacuum): from 44 s (21 atoms, 169 k-points, bands at 39 k-points) to 2.1 min (42 atoms, 81 k-points, bands at 16 k-points) on 16 vCPUs (AMD EPYC), summing to 4.0 min.", "r²SCAN single point with band energies, 2 runs (3 atoms, bands at 1 k-point): 6 s (7×7×7 k-mesh) and 7 s (6×6×6 k-mesh) on 4 vCPUs (AMD EPYC).", "HSE06 single point with band energies (3 atoms, 6×6×6 k-mesh, bands at 1 k-point): 11 s on 16 vCPUs (Intel Xeon 6975P-C).", "HSE06 single point, 4 runs (cell with vacuum): from 2.1 min (12 atoms, 25 k-points) to 43 min (30 atoms, 16 k-points) on 16 vCPUs (AMD EPYC), summing to 58 min.", "Together these used 21 vCPU-hours.", "These runs were for 4 cuts of its faces together."]}}